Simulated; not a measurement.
{"formula": "BaBe13", "space_group": "Fm-3c", "property": "electric field gradients and quadrupole couplings", "method": {"name": "r²SCAN", "program": "dft", "known_error": "In our tests on 74 crystals, 83 quadrupole couplings of various elements lay typically 10% from the measured ones, and within 25% four times in five, though small ones can be far off."}, "notes": ["The gradients are for atoms at rest. Vzz is the tensor's principal value of largest size. A coupling is the size of eQVzz/h, for the isotope's tabulated quadrupole moment Q (Stone, IAEA, INDC(NDS)-0833, 2021). A site's number counts its element's sites in the structure's order."], "values": {"sites": {"Ba": {"Vzz_1e21_V_per_m2": 0.0}, "Be1": {"Vzz_1e21_V_per_m2": 0.0}, "Be2": {"Vzz_1e21_V_per_m2": 0.19, "asymmetry": 0.53, "Vzz_axis": "at 42° to its shortest bond (to Be)", "isotope": "9Be", "quadrupole_coupling_size_MHz": 0.245, "highest_NQR_line_MHz": 0.128}}}, "structure": {"cell": {"a": 10.624}, "sites": [["Ba", "8a", 0.25, 0.25, 0.25], ["Be", "8b", 0, 0, 0], ["Be", "96i", 0, 0.1074, 0.174]], "relaxed_in": "r²SCAN", "starting_structure": "a calculated one from the Materials Project"}, "ground_state": {"method": "r²SCAN", "program": "dft", "energy_above_hull_meV_per_atom": 36, "magnetic_order": "none"}, "run_times": {"this_property": ["r²SCAN single point with electric field gradients (28 atoms, 7×7×7 k-mesh): 5 s on 16 vCPUs (AMD EPYC).", "r²SCAN single point with electric field gradients (28 atoms, 6×6×6 k-mesh): 8 s on 4 vCPUs (AMD EPYC).", "Together these used 1.9 vCPU-minutes."]}}